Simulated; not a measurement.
{"capacitor": "A film of polar (Pca2₁) Hf₀.₅Zr₀.₅O₂ (111), 6 cation planes thick, at the polar bulk's lattice, between Ru(0001) electrodes, with W in place of the metal of the electrode's first plane at the top face", "model": "It's a periodic stack at 0 K, which starts as one domain with abrupt, coherent interfaces, though the search may move their outermost anions. One slab of the electrode joins the film's top to the next image's bottom, which shorts the capacitor. The cell's area is 45.3 Å², each plane has 4 of the film's cations, and the electrodes are strained onto it. The alloy is one ordered arrangement, with the same composition in every layer, so its gap can differ from a random alloy's. Unless a change is named, the film starts stoichiometric, with each face ending in a whole plane of O, one for each outermost cation. Its polar axis is at about 55° to its normal. Polarisation is counted from the cubic fluorite's, with every O kept between its two planes of cations.", "method": "Plane-wave PAW DFT in VASP 6.6.1 at 520 eV, with 4 irreducible k-points, Gaussian smearing of 0.15 eV and no spin. For each face the learned potential PET-MAD proposed structures, from a basin-hopping search of the registry and the outermost atoms' places, at one orientation of the electrode. Where it found several low ones, they were ranked by three DFT steps each, in a film of 4 cation planes whose middle was held as in the bulk. The whole stack's atoms and its third cell vector were then relaxed in r²SCAN+rVV10, with PET-MAD proposing the steps. Every other method is a single point on that structure. A barrier is the distance from the Fermi level to the film's band edge, extrapolated to its outermost cations along the straight line of the electrostatic potential at its middle's atoms, whose slope is the field. In a polar (001) fluorite that line is fitted with a tail from each face, which falls to 31% a plane, so its field is the one that the middle would have without the faces' distortions. r²SCAN+rVV10's edges are those of a crystal that repeats the film's middle, on a Γ-centred mesh and without spin–orbit coupling. Each other method's edges are those, moved by its difference from r²SCAN+rVV10 in the bulk. r²SCAN+rVV10, PBEsol, LDA and RPBE, whose gaps are too small, are each self-consistent in the whole stack, as is TASK, whose gap is wider. The values with HSE06's edges keep r²SCAN+rVV10's potential and Fermi level in the stack. The polarisation is the Berry phase of the crystal that repeats the middle, and the displacement field adds the electrons' response to the film's field, by PBEsol's optical permittivity. A layer's offset is null where it lacks a fifth or more of the bulk's anions. A contact is a pair within 1.2 times the sum of its covalent radii, and isn't a bond where anions lie between two metals.", "known_errors": "These ideal interfaces miss our marks against measured ones, which are rough, oxidised and full of defects. Our 52 barriers with HSE06's edges are a mean of 0.6 eV (28%) off, counting three that we couldn't calculate as wholly wrong, and their changes between electrodes 0.47 eV (94%), with 71% of signs right. In GaN the Fermi level always came out too near the valence band, by up to 1.2 eV. In our own tests, HSE06 in the whole stack differed from its edges alone by a mean of 0.15 eV, and by up to 0.7 (25%). An electrode twice as thick moved two stacks' barriers by up to 0.07 eV (3%), and Quantum ESPRESSO matched VASP's PBEsol barriers to a mean of 0.01 eV (under 1%). The barriers' changes on switching also miss our mark. Eight are a mean of 0.7 eV (130%) from measured ones, which is worse than guessing no change. SrRuO₃'s screening length on BaTiO₃ is 2.1 and 3.4 times two measured ones. An electrode twice as thick moved two stacks' changes by 0.05 eV (14 and 10%). The four built-in voltages that we checked against measurements were a mean of 1.3 V (about 190%) off, and two had the wrong sign. These energies have no measured values to be checked against. Faces of nearly the same energy can have very different barriers, and the search can miss a lower one. Between HfO₂, Hf₀.₅Zr₀.₅O₂ and ZrO₂ on one electrode, beyond the usual shift between those films, 30% of the barriers differed by over 0.25 eV (14% of their mean), and the worst by 2.5 eV, which can reverse the change on switching. So such a difference may come from the face that was found, and not from the film or electrode.", "numerical_checks": {"polarised_upwards": "The relaxation took 5 DFT points, and left a largest force of 0.019 eV/Å. A single point with spin ended with no moment over 0.05 µB. A finer k-mesh moves PBEsol's barriers by up to 0.009 eV (0.2% of its gap), and the voltage across the film from -0.438 to -0.434 V (by 1%).", "polarised_downwards": "The relaxation took 6 DFT points, and left a largest force of 0.020 eV/Å. A single point with spin ended with no moment over 0.05 µB. A finer k-mesh moves PBEsol's barriers by up to 0.010 eV (0.2% of its gap), and the voltage across the film from -0.442 to -0.433 V (by 2%)."}, "the_film's_bulk": {"lattice": "stress-free", "atoms_in_its_cell": 12, "that_cell's_r²SCAN+rVV10_edges_A": [5.245, 5.035, 5.057], "angles_deg": [90.0, 90.0, 90.0], "gaps_eV": {"r²SCAN+rVV10": 4.59, "PBEsol": 4.03, "LDA": 3.97, "RPBE": 4.14, "TASK": 5.33, "HSE06": 5.75}, "the_polar_phase's_r²SCAN+rVV10_polarisation_across_the_film_uC_per_cm2": 31.9, "its_PBEsol_optical_permittivity": 5.31}, "the_electrodes": {"crystal": "hcp Ru", "face": "Ru(0001)", "r²SCAN+rVV10_bulk_a_b_c_A": [2.699, 2.699, 4.255], "principal_strains_to_fit_the_film_percent": [2.6, -0.1], "atomic_planes": 6, "atoms_in_its_first_plane": {"Ru": 7}}, "on_switching": {"about": "Each polarity has its own lowest interfaces, so these include any change in their bonding or registry, which a real electrode may not follow. The effective screening length is ε₀ times the barrier's change over the displacement field's, and is negative where that bonding outweighs the imperfect screening.", "the_bottom_electrode": {"electron_barrier_with_the_polarisation_pointing_away_less_towards_it_eV": {"r²SCAN+rVV10": -0.3, "PBEsol": -0.26, "LDA": -0.26, "RPBE": -0.26, "TASK": -0.31, "the_methods_agree_in_sign": "yes", "PBEsol_on_a_finer_k-mesh": -0.26}, "r²SCAN+rVV10_effective_screening_length_A": -0.042}, "the_top_electrode": {"electron_barrier_with_the_polarisation_pointing_away_less_towards_it_eV": {"r²SCAN+rVV10": 0.31, "PBEsol": 0.26, "LDA": 0.25, "RPBE": 0.27, "TASK": 0.35, "the_methods_agree_in_sign": "yes", "PBEsol_on_a_finer_k-mesh": 0.26}, "r²SCAN+rVV10_effective_screening_length_A": 0.043}, "built-in_voltage_as_the_top's_electron_barrier_less_the_bottom's_interpolated_to_no_displacement_field_V": {"r²SCAN+rVV10": -0.5, "PBEsol": -0.44, "LDA": -0.43, "RPBE": -0.45, "TASK": -0.57, "the_methods_agree_in_sign": "yes"}, "mean_of_the_two_electron_barriers_upwards_less_downwards_eV": {"r²SCAN+rVV10": -0.3, "PBEsol": -0.26, "LDA": -0.26, "RPBE": -0.26, "TASK": -0.33, "the_methods_agree_in_sign": "yes"}, "energy_polarised_upwards_less_downwards_J_per_m2": {"r²SCAN+rVV10": 0.04, "PBEsol": 0.05, "LDA": 0.03, "RPBE": 0.1, "the_methods_agree_in_sign": "yes", "PBEsol_on_a_finer_k-mesh": 0.03}, "r²SCAN+rVV10_voltage_on_the_top_electrode_that_would_make_both_equally_stable_to_first_order_V": -0.07}, "what_the_change_does": {"about": "These are against the same capacitor with no change. The changed face was searched afresh, so they include any change in its reconstruction or registry, which can outweigh a small change's own effect.", "without_the_change": "It stays polar, with 109% of the bulk's polarisation across its middle.", "polarised_upwards": {"outcome": "It stays polar, with 82% of the bulk's polarisation across its middle, though at a face it became distorted.", "shift_of_the_top's_electron_barrier_eV": {"r²SCAN+rVV10": -0.78, "PBEsol": -0.68, "LDA": -0.67, "RPBE": -0.7, "TASK": -0.88, "the_methods_agree_in_sign": "yes"}}, "polarised_downwards": {"outcome": "It stays polar, with 115% of the bulk's polarisation across its middle.", "shift_of_the_top's_electron_barrier_eV": {"r²SCAN+rVV10": -0.26, "PBEsol": -0.24, "LDA": -0.24, "RPBE": -0.24, "TASK": -0.31, "the_methods_agree_in_sign": "yes"}}}, "polarised_upwards": {"outcome": "It stays polar, with 82% of the bulk's polarisation across its middle, though at a face it became distorted.", "between_the_outermost_cation_planes_A": 14.79, "barriers_at_the_bottom_and_top_eV": {"HSE06's edges on r²SCAN+rVV10's line-up": {"for_electrons": [2.17, 1.67], "for_holes": [3.57, 4.08]}, "r²SCAN+rVV10": {"for_electrons": [1.75, 1.24], "for_holes": [2.83, 3.34]}, "PBEsol": {"for_electrons": [1.5, 1.06], "for_holes": [2.52, 2.96]}, "LDA": {"for_electrons": [1.45, 1.01], "for_holes": [2.52, 2.95]}, "RPBE": {"for_electrons": [1.57, 1.11], "for_holes": [2.57, 3.02]}, "TASK": {"for_electrons": [2.11, 1.52], "for_holes": [3.21, 3.79]}, "PBEsol_on_a_finer_k-mesh": {"for_electrons": [1.49, 1.05], "for_holes": [2.53, 2.96]}}, "upward_field_in_the_film_MV_per_cm": {"r²SCAN+rVV10": -3.4, "PBEsol": -3.0, "LDA": -2.9, "RPBE": -3.1, "TASK": -4.0}, "r²SCAN+rVV10_in_the_middle": {"upward_polarisation_of_its_structure_at_no_field_uC_per_cm2": 26.3, "upward_displacement_field_uC_per_cm2": 24.7, "strain_across_the_film_percent": 0.2}, "r²SCAN+rVV10_cation_planes_from_the_bottom": {"height_A": [0.0, 2.97, 5.92, 8.88, 11.83, 14.79], "cations'_offset_above_their_layer's_anions_A": [0.12, 0.15, 0.14, 0.14, 0.14, 0.1], "that_offset_in_the_bulk_A": [0.17, 0.17, 0.17, 0.17, 0.17, 0.17], "states_at_the_Fermi_level_per_eV_and_cation": [0.083, 0.0048, 0.00027, 0.00034, 0.0075, 0.13], "nearest_phase_of_each_layer": ["polar upwards", "polar upwards", "polar upwards", "polar upwards", "polar upwards", "distorted"], "cations'_mean_Bader_charge_e": [2.56, 2.67, 2.67, 2.67, 2.67, 2.39]}, "r²SCAN+rVV10_interfaces": {"bottom": {"outermost_cations_to_the_electrode's_first_plane_A": 2.86, "that_plane's_buckling_A": 0.15, "outermost_non-metals'_heights_beyond_those_cations_A": {"O": [0.69, 0.76, 0.79, 0.94]}, "contacts_from_the_film_to_the_electrode": [{"pair": "O–Ru", "per_nm2": 11.0, "shortest_and_mean_A": [1.99, 2.18]}, {"pair": "Zr–Ru", "per_nm2": 17.7, "shortest_and_mean_A": [2.91, 3.41]}, {"pair": "Hf–Ru", "per_nm2": 15.5, "shortest_and_mean_A": [2.98, 3.41]}], "Bader_charge_of_the_electrode's_nearer_half_e_per_nm2": 1.25, "outermost_non-metals'_mean_Bader_charges_e": {"O": -1.24}, "search": "Of 192 structures relaxed on PET-MAD, no other was distinct and low enough to try in DFT."}, "top": {"outermost_cations_to_the_electrode's_first_plane_A": 2.68, "that_plane's_buckling_A": 0.37, "outermost_non-metals'_heights_beyond_those_cations_A": {"O": [0.12, 0.4, 1.08, 1.21]}, "contacts_from_the_film_to_the_electrode": [{"pair": "O–W", "per_nm2": 17.7, "shortest_and_mean_A": [2.16, 2.25]}, {"pair": "Zr–W", "per_nm2": 19.9, "shortest_and_mean_A": [2.82, 3.36]}, {"pair": "Hf–W", "per_nm2": 17.7, "shortest_and_mean_A": [2.91, 3.3]}], "Bader_charge_of_the_electrode's_nearer_half_e_per_nm2": 1.11, "outermost_non-metals'_mean_Bader_charges_e": {"O": -1.31}, "search": "PET-MAD relaxed 192 structures, and DFT tried 4. In J/m² over the chosen one they had 0.00, 0.07, 0.07, 0.10 in r²SCAN+rVV10, roughly, and 0.00, 0.07, 0.08, 0.19 on PET-MAD."}}, "r²SCAN+rVV10_structure": {"formula": "O48Hf12Zr12W7Ru35", "cell_A": [[-3.486, 6.227, 0.0], [-7.27, 0.0, 0.0], [2.799, -1.252, 30.885]], "only_these_atoms_are_printed": "those from 0.7 Å inside the outermost cations' planes to 3.7 Å outside", "atoms_x_y_z_A": "Ru -5.80 2.95 -2.92; Ru -7.84 4.69 -2.91; Ru -3.78 1.15 -2.89; Ru -6.31 0.37 -2.86; Ru -1.17 2.00 -2.85; Ru -3.25 3.83 -2.80; Ru -5.31 5.59 -2.77; O -7.81 4.44 -0.94; O -1.09 1.62 -0.79; O -5.66 1.07 -0.76; O -3.30 4.18 -0.69; O -5.47 5.34 -0.40; Hf -3.54 6.19 -0.09; Zr -5.20 3.18 -0.08; Zr -7.35 6.22 -0.04; Hf -8.95 3.23 0.22; O -3.54 2.01 0.57; O -5.03 5.48 14.13; Hf -6.70 4.32 14.65; Zr -3.27 4.33 14.76; Zr -1.00 1.31 14.88; Hf -4.89 1.34 14.89; O -8.61 3.57 14.92; O -6.59 0.07 15.20; O -5.03 3.47 15.87; O -2.98 1.62 16.00; W -8.23 4.08 17.28; W -10.19 5.98 17.33; W -5.51 4.94 17.51; W -3.53 3.18 17.51; W -6.16 2.35 17.51; W -4.06 0.44 17.53; W -1.52 1.41 17.66"}}, "polarised_downwards": {"outcome": "It stays polar, with 115% of the bulk's polarisation across its middle.", "between_the_outermost_cation_planes_A": 14.74, "barriers_at_the_bottom_and_top_eV": {"HSE06's edges on r²SCAN+rVV10's line-up": {"for_electrons": [2.47, 1.98], "for_holes": [3.26, 3.75]}, "r²SCAN+rVV10": {"for_electrons": [2.05, 1.55], "for_holes": [2.52, 3.01]}, "PBEsol": {"for_electrons": [1.76, 1.32], "for_holes": [2.24, 2.68]}, "LDA": {"for_electrons": [1.71, 1.27], "for_holes": [2.24, 2.68]}, "RPBE": {"for_electrons": [1.83, 1.38], "for_holes": [2.29, 2.73]}, "TASK": {"for_electrons": [2.42, 1.87], "for_holes": [2.88, 3.43]}, "PBEsol_on_a_finer_k-mesh": {"for_electrons": [1.75, 1.32], "for_holes": [2.25, 2.68]}}, "upward_field_in_the_film_MV_per_cm": {"r²SCAN+rVV10": -3.3, "PBEsol": -3.0, "LDA": -3.0, "RPBE": -3.0, "TASK": -3.7}, "r²SCAN+rVV10_in_the_middle": {"upward_polarisation_of_its_structure_at_no_field_uC_per_cm2": -36.9, "upward_displacement_field_uC_per_cm2": -38.4, "strain_across_the_film_percent": -0.1}, "r²SCAN+rVV10_cation_planes_from_the_bottom": {"height_A": [0.0, 2.93, 5.88, 8.82, 11.77, 14.74], "cations'_offset_above_their_layer's_anions_A": [-0.24, -0.19, -0.19, -0.19, -0.19, -0.22], "that_offset_in_the_bulk_A": [-0.17, -0.17, -0.17, -0.17, -0.17, -0.17], "states_at_the_Fermi_level_per_eV_and_cation": [0.13, 0.0063, 0.00034, 0.00025, 0.0046, 0.098], "nearest_phase_of_each_layer": ["polar downwards, but distorted", "polar downwards", "polar downwards", "polar downwards", "polar downwards", "polar downwards, but distorted"], "cations'_mean_Bader_charge_e": [2.51, 2.67, 2.67, 2.67, 2.67, 2.5]}, "r²SCAN+rVV10_interfaces": {"bottom": {"outermost_cations_to_the_electrode's_first_plane_A": 2.78, "that_plane's_buckling_A": 0.16, "outermost_non-metals'_heights_beyond_those_cations_A": {"O": [-0.36, 0.65, 0.72, 0.78]}, "contacts_from_the_film_to_the_electrode": [{"pair": "O–Ru", "per_nm2": 6.6, "shortest_and_mean_A": [2.04, 2.09]}, {"pair": "Zr–Ru", "per_nm2": 17.7, "shortest_and_mean_A": [2.95, 3.39]}, {"pair": "Hf–Ru", "per_nm2": 13.3, "shortest_and_mean_A": [2.96, 3.27]}], "Bader_charge_of_the_electrode's_nearer_half_e_per_nm2": -0.75, "outermost_non-metals'_mean_Bader_charges_e": {"O": -1.27}, "search": "PET-MAD relaxed 192 structures, and DFT tried 4. In J/m² over the chosen one they had 0.00, 0.05, 0.06, 0.30 in r²SCAN+rVV10, roughly, and 0.00, 0.02, 0.09, 0.31 on PET-MAD."}, "top": {"outermost_cations_to_the_electrode's_first_plane_A": 2.84, "that_plane's_buckling_A": 0.52, "outermost_non-metals'_heights_beyond_those_cations_A": {"O": [0.6, 0.62, 0.7, 1.73]}, "contacts_from_the_film_to_the_electrode": [{"pair": "O–W", "per_nm2": 15.5, "shortest_and_mean_A": [2.02, 2.15]}, {"pair": "Zr–W", "per_nm2": 17.7, "shortest_and_mean_A": [2.97, 3.44]}, {"pair": "Hf–W", "per_nm2": 17.7, "shortest_and_mean_A": [3.03, 3.43]}], "Bader_charge_of_the_electrode's_nearer_half_e_per_nm2": 2.36, "outermost_non-metals'_mean_Bader_charges_e": {"O": -1.27}, "search": "PET-MAD relaxed 192 structures, and DFT tried 4. In J/m² over the chosen one they had 0.05, 0.00, 0.17, 0.14 in r²SCAN+rVV10, roughly, and -0.07, 0.00, 0.01, 0.01 on PET-MAD."}}, "r²SCAN+rVV10_structure": {"formula": "O48Hf12Zr12Ru35W7", "cell_A": [[-3.486, 6.227, 0.0], [-7.27, 0.0, 0.0], [1.313, -0.605, 30.966]], "only_these_atoms_are_printed": "those from 0.7 Å inside the outermost cations' planes to 3.7 Å outside", "atoms_x_y_z_A": "Ru -8.19 2.14 -2.85; Ru -6.09 0.37 -2.81; Ru -5.51 2.97 -2.80; Ru -2.89 3.86 -2.79; Ru -3.44 1.28 -2.76; Ru -7.63 4.81 -2.75; Ru -4.83 5.79 -2.70; O -5.70 2.83 -0.78; O -7.78 4.49 -0.72; O -4.21 6.10 -0.65; Hf -5.85 4.85 -0.09; Zr -9.67 4.92 -0.06; Zr -7.51 1.96 0.01; Hf -4.01 1.95 0.13; O -2.12 2.68 0.36; O -5.72 0.72 0.57; O -7.20 4.22 14.11; Hf -1.72 3.07 14.53; Zr -5.50 3.04 14.64; Zr -6.97 6.10 14.88; Hf -7.31 0.10 14.90; O -5.18 1.05 15.21; O -9.37 4.88 15.33; O -4.91 4.86 15.36; O -7.41 2.14 15.44; O -2.17 0.67 16.47; W -9.30 4.80 17.35; W -5.24 1.26 17.39; W -4.70 3.99 17.46; W -7.29 3.00 17.48; W -2.72 2.24 17.72; W -6.77 5.67 17.81; W -0.57 0.38 17.87"}}, "run_times": ["r²SCAN+rVV10 relaxation of the film's bulk crystal in VASP (12 atoms): 830 s on 32 vCPUs (AMD EPYC).", "r²SCAN+rVV10, PBEsol, LDA, RPBE, TASK band edges of the film's bulk crystal in VASP (12 atoms): 117 s on 32 vCPUs (AMD EPYC).", "HSE06 band edges of the film's bulk crystal in VASP (12 atoms): 3,415 s on 32 vCPUs (AMD EPYC).", "r²SCAN+rVV10 Berry phases and PBEsol optical permittivity of the film's bulk crystal in VASP (12 atoms): 938 s on 32 vCPUs (AMD EPYC).", "r²SCAN+rVV10 relaxation of an electrode's bulk crystal in VASP (2 atoms): 217 s on 16 vCPUs (AMD EPYC).", "search for an interface's structure with the learned potential PET-MAD, 4 runs (78 atoms): 304 to 415 s each on 32 vCPUs (AMD EPYC, Intel Xeon).", "first relaxation of a capacitor with the learned potential PET-MAD, 15 runs (90 to 114 atoms): 12 to 27 s each on 8 vCPUs (AMD EPYC, Intel Xeon).", "r²SCAN+rVV10 relaxation of a capacitor in VASP, with steps from PET-MAD, 15 runs (90 to 114 atoms): 1,007 to 2,534 s each on 32 vCPUs (AMD EPYC, Intel Xeon).", "r²SCAN+rVV10 single point of a capacitor in VASP, with Bader charges by critic2, 3 runs (114 atoms): 701 to 878 s each on 32 vCPUs (Intel Xeon).", "PBEsol, LDA, RPBE single points of a capacitor in VASP, 3 runs (114 atoms): 692 to 998 s each on 32 vCPUs (AMD EPYC).", "PBEsol single point of a capacitor in VASP, 3 runs (114 atoms): 1,115 to 1,480 s each on 32 vCPUs (AMD EPYC).", "r²SCAN+rVV10 single point of a capacitor with spin in VASP, 3 runs (114 atoms): 1,820 to 2,857 s each on 32 vCPUs (AMD EPYC, Intel Xeon).", "TASK single point of a capacitor in VASP, 3 runs (114 atoms): 727 to 894 s each on 32 vCPUs (Intel Xeon).", "r²SCAN+rVV10 band edges and Berry phase of a crystal that repeats the film's middle in VASP, 3 runs (12 atoms): 71 to 103 s each on 32 vCPUs (AMD EPYC, Intel Xeon)."]}